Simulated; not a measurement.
{"material": "amorphous In₄₁Zn₃₁Ga₂₈ oxide", "family": "amorphous oxide semiconductors", "design": {"base": "In", "second": "Ga", "second_percent": 28, "third": "Zn", "third_percent": 31, "fourth": null, "fourth_percent": 0}, "nominal_atomic_percent": {"Ga": 11.94, "In": 17.48, "O": 57.36, "Zn": 13.22}, "method": "One cell of this glass, which learned potentials quenched from the melt and DFT then relaxed. One cell's values scatter about the glass's. Springs kept the hot anions from pairing. So fast a quench leaves more disorder than a real glass has, and the composition may really crystallise or unmix. VASP then calculated the cells in r²SCAN+rVV10 at one k-point, without spin. A cell counts as relaxed if no force is over 0.15 eV/Å. A learned potential proposes how the ions follow a strain or a field, and directions in which it slides are pinned. That can leave one cell's modulus a fifth too high. The moduli are Voigt's averages, an upper bound. Neighbours are counted within 1.32 times the cation's usual distance to its three nearest anions, and their means are over the cations. The mean bond length averages each kind of bond's median. The formation energy is from the elements' crystals and molecules, whose runs had their own cutoff and k-meshes, with no correction. The electrons' responses are plain r²SCAN's. ε∞ is from our DFT code, by perturbation theory on a 3×3×3 mesh, with the cells as VASP had relaxed them. The ions' part of κ is VASP's, with Born charges from a finite field at one k-point. The spectrum is VASP's, of independent electrons on a 3×3×3 mesh, with the empty bands raised by HSE06's shift. Tauc's line is fitted where α is 30,000 to 200,000 per cm, and no gap is given where it ends well below the cells' lowest transitions. The index is at 633 nm, from our DFT code's ε∞, with that spectrum's dispersion.", "check_against_measurements": {"summary": "Against measurements on dense films and bulk glasses of oxides and oxynitrides, this method's mean error, and its root-mean-square error in a change, were: density 1% low and 5% (45 cases); Young's modulus 18% low and 21% (29 cases); index 1% high and 3% (34 cases); dielectric constant κ 3% low and 37% (76 cases); Tauc gap 13% low and 23% (31 cases, and 1 with no value). Over amorphous materials of all sorts, they were 1% high and 2% for 50 bond lengths, and 1% high and 13% for 53 coordination numbers. No formation energy or thermal conductivity was compared. Those cases had ε∞ from VASP's finite field at one k-point, so the index and κ with our DFT code's ε∞ haven't been compared with measurements.", "properties": {"density": {"bar": "met", "least_change_taken_as_resolved": "12%"}, "Young's modulus": {"bar": "missed, with an error in a change of 21% (23% among films), against a bar of 11% and 64% for predicting no change", "least_change_taken_as_resolved": "26%"}, "refractive index": {"bar": "missed, with an error in a change of 4.1% among films, against a bar of 3.5% and 19% for predicting no change", "least_change_taken_as_resolved": "7%"}, "dielectric constant κ": {"bar": "missed, with an error in a change of 37% (45% among films), against a bar of 15% and 90% for predicting no change", "least_change_taken_as_resolved": "57%"}, "mean bond length": {"bar": "missed, with an error in a change of 2.7% among films, against a bar of 2% and 22% for predicting no change", "least_change_taken_as_resolved": "4%"}, "mean coordination number": {"bar": "missed, with an error in a change of 13% (15% among films), against a bar of 10% and 69% for predicting no change", "least_change_taken_as_resolved": "17%"}}}, "atoms_in_the_cell": {"Ga": 12, "In": 18, "O": 58, "Zn": 13}, "density_g_per_cm3": 6.2, "youngs_modulus_gpa": 113.683, "mean_coordination": 5.07, "mean_bond_length_angstrom": 2.055, "formation_energy_ev_per_atom": -1.776, "static_dielectric_constant": 13.884, "refractive_index": 2.132, "bulk_modulus_gpa": 110.93, "shear_modulus_gpa": 42.764, "electronic_dielectric_constant": 4.288, "hse06_gap_between_levels_at_gamma_ev": 2.429, "failures": [], "structure_from_the_learned_potential": {"cubic_cell_side_angstrom": 10.815, "positions_angstrom": {"Ga": [[2.85, 2.057, 4.721], [9.476, 8.084, 2.873], [8.519, 1.189, 10.474], [3.319, 0.492, 1.894], [0.843, 1.125, 10.743], [5.624, 0.982, 4.309], [7.476, 1.402, 7.499], [2.101, 3.501, 1.843], [1.502, 5.396, 7.674], [4.385, 0.253, 7.003], [10.274, 10.249, 8.123], [3.048, 9.693, 4.382]], "In": [[3.594, 6.265, 4.801], [6.565, 2.66, 1.883], [7.266, 9.29, 8.339], [4.292, 7.834, 2.008], [7.164, 4.236, 9.369], [6.788, 7.465, 0.23], [1.751, 6.284, 0.531], [1.587, 2.28, 7.813], [9.427, 10.118, 5.143], [10.762, 3.83, 10.093], [9.689, 6.55, 8.809], [4.464, 5.243, 7.928], [10.077, 8.963, 0.02], [9.478, 6.214, 5.289], [3.968, 2.76, 9.765], [0.341, 0.156, 2.701], [1.546, 8.333, 7.105], [9.486, 5.35, 1.701]], "O": [[3.272, 9.527, 7.887], [5.703, 8.929, 9.69], [7.508, 5.523, 4.81], [5.187, 7.5, 4.031], [2.028, 5.348, 5.809], [8.044, 2.261, 9.051], [5.488, 3.462, 8.359], [2.952, 6.825, 7.905], [0.262, 9.877, 6.468], [5.698, 6.244, 1.639], [8.41, 3.658, 2.258], [0.804, 10.29, 0.718], [7.128, 0.841, 0.838], [8.95, 10.421, 9.631], [0.809, 0.497, 8.867], [3.829, 0.517, 0.043], [3.152, 4.337, 0.571], [6.019, 9.071, 1.501], [8.33, 7.869, 9.697], [8.621, 8.219, 4.628], [8.156, 6.992, 1.98], [3.408, 7.439, 0.078], [10.047, 2.008, 0.237], [4.489, 1.832, 5.576], [5.758, 5.972, 9.585], [5.136, 5.265, 5.964], [0.17, 9.109, 3.622], [6.696, 2.532, 3.952], [6.973, 10.503, 4.211], [3.458, 1.327, 8.208], [0.605, 4.486, 1.281], [7.746, 2.714, 6.307], [1.431, 2.315, 5.817], [5.761, 3.406, 0.174], [3.247, 9.547, 2.521], [2.778, 4.095, 8.229], [2.706, 6.535, 2.758], [0.018, 3.741, 7.952], [8.957, 4.983, 10.353], [0.774, 5.764, 9.465], [0.048, 8.573, 8.851], [10.802, 6.61, 6.941], [2.503, 3.544, 3.627], [8.211, 5.378, 7.663], [2.418, 8.137, 5.125], [9.906, 4.087, 5.049], [6.584, 8.128, 6.796], [10.398, 6.419, 3.45], [1.793, 1.643, 1.665], [9.717, 0.991, 3.922], [4.791, 1.304, 2.639], [4.564, 10.149, 5.34], [6.083, 0.25, 7.759], [9.116, 9.624, 1.818], [10.736, 7.247, 1.007], [1.742, 2.566, 10.011], [2.232, 0.479, 3.947], [8.64, 10.694, 7.104]], "Zn": [[5.575, 10.435, 0.136], [6.757, 6.428, 3.297], [4.004, 8.063, 9.131], [8.838, 2.762, 3.981], [4.82, 5.186, 0.376], [7.38, 10.219, 2.336], [6.219, 8.873, 5.057], [1.241, 7.496, 3.519], [6.855, 6.309, 6.502], [9.247, 3.757, 6.9], [0.98, 4.024, 4.915], [6.373, 3.81, 5.4], [2.734, 10.645, 9.34]]}}, "structure_relaxed_by_dft": {"cubic_cell_side_angstrom": 10.783, "positions_angstrom": {"Ga": [[2.869, 2.056, 4.721], [9.44, 8.087, 2.877], [8.49, 1.188, 10.467], [3.307, 0.485, 1.889], [0.848, 1.125, 10.733], [5.624, 0.966, 4.307], [7.42, 1.422, 7.503], [2.1, 3.51, 1.857], [1.486, 5.365, 7.656], [4.366, 0.222, 6.987], [10.237, 10.219, 8.095], [3.048, 9.642, 4.366]], "In": [[3.571, 6.207, 4.755], [6.508, 2.684, 1.875], [7.252, 9.268, 8.32], [4.291, 7.801, 2.0], [7.14, 4.237, 9.334], [6.781, 7.444, 0.227], [1.753, 6.254, 0.527], [1.572, 2.265, 7.792], [9.361, 10.117, 5.133], [10.71, 3.811, 10.079], [9.66, 6.528, 8.786], [4.441, 5.21, 7.884], [10.075, 8.942, 0.022], [9.441, 6.192, 5.277], [3.964, 2.733, 9.723], [0.349, 0.176, 2.709], [1.533, 8.292, 7.066], [9.453, 5.353, 1.709]], "O": [[3.26, 9.488, 7.841], [5.692, 8.899, 9.668], [7.485, 5.493, 4.798], [5.169, 7.462, 4.011], [2.012, 5.323, 5.797], [8.051, 2.282, 9.038], [5.497, 3.432, 8.288], [2.945, 6.795, 7.88], [0.248, 9.838, 6.435], [5.691, 6.199, 1.615], [8.353, 3.675, 2.235], [0.85, 10.243, 0.727], [7.079, 0.854, 0.842], [8.923, 10.389, 9.617], [0.793, 0.5, 8.853], [3.81, 0.531, 0.033], [3.123, 4.335, 0.55], [6.005, 9.044, 1.502], [8.316, 7.852, 9.664], [8.57, 8.199, 4.635], [8.128, 7.0, 1.969], [3.422, 7.393, 0.07], [10.019, 1.994, 0.289], [4.507, 1.833, 5.59], [5.742, 5.967, 9.518], [5.105, 5.246, 5.925], [0.168, 9.099, 3.621], [6.666, 2.537, 3.934], [7.004, 10.474, 4.219], [3.436, 1.318, 8.18], [0.587, 4.471, 1.3], [7.728, 2.687, 6.268], [1.426, 2.305, 5.796], [5.721, 3.402, 0.145], [3.23, 9.5, 2.501], [2.772, 4.065, 8.213], [2.697, 6.494, 2.731], [0.013, 3.732, 7.933], [8.917, 4.986, 10.328], [0.771, 5.738, 9.448], [0.068, 8.543, 8.826], [10.759, 6.597, 6.919], [2.565, 3.568, 3.636], [8.19, 5.36, 7.626], [2.419, 8.081, 5.106], [9.874, 4.077, 5.016], [6.548, 8.108, 6.79], [10.36, 6.412, 3.446], [1.784, 1.653, 1.691], [9.686, 1.014, 3.914], [4.784, 1.297, 2.635], [4.583, 10.11, 5.304], [6.049, 0.246, 7.788], [9.11, 9.635, 1.804], [10.723, 7.231, 1.01], [1.73, 2.569, 9.991], [2.236, 0.474, 3.952], [8.598, 10.677, 7.091]], "Zn": [[5.551, 10.41, 0.133], [6.739, 6.375, 3.277], [4.018, 8.019, 9.083], [8.779, 2.764, 3.965], [4.771, 5.202, 0.33], [7.359, 10.202, 2.324], [6.239, 8.814, 5.018], [1.235, 7.482, 3.488], [6.823, 6.292, 6.482], [9.227, 3.724, 6.864], [0.973, 4.007, 4.884], [6.331, 3.786, 5.407], [2.714, 10.598, 9.309]]}}, "run_times": ["r²SCAN response to a field in our DFT code, 4 runs (96 to 103 atoms): 29 to 33 s each on one H100."]}